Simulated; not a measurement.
{"step": "CH3N* → CH3* + N*", "face": "Al₃Ta(110)", "about": "Part of a network of reactions for the thermal atomic layer deposition of Al3Ta on itself. The slab was cut from the crystal at rev-vdW-DF2's lattice (a = 3.846, c = 8.550 Å), and is 8.1 Å thick, with its lowest 57% of atoms held and Al outermost. In rev-vdW-DF2 it had the lowest surface energy of 23 endings of 9 low-index faces that aren't polar, each in its smallest cell, at chemical potentials midway between those of the film's equilibria with its two neighbouring solids. In rev-vdW-DF2's tests of this slab with Cl, CO and an adatom, a finer k-mesh than the energies' moved an energy of adsorption by up to 0.01 eV (0.7%), a wider cell (where the site was the same) by 0.01 eV (0.6%), and more held layers by 0.04 eV (2.3%), where the percentages are of those energies' mean size.", "method": "Plane-wave PAW DFT in our DFT code. rev-vdW-DF2 made the structures and vibrations, from starts that learned potentials proposed, and r²SCAN+rVV10, optB88-vdW and RPBE are single points on those structures. optB88-vdW is close kin to rev-vdW-DF2, so their agreement shows little, and RPBE has no dispersion, so it binds large fragments too weakly. A star marks what is adsorbed. Each fragment is alone in its cell on a clean face, where a film that grows is crowded and rough. Energies are electronic, with no zero-point energy unless they say so. The slab is Al66Ta18, with its lowest 48 atoms held, in a cell of 1.40 nm² by 25 Å, with a dipole correction. Its k-mesh is 2×2 shifted for structures and 3×3 for energies, which are extrapolated from a Gaussian smearing of 0.2 eV. Each energy had a search for lower electronic states. rev-vdW-DF2's also tested for a magnet, and the other methods have spin only where it found one. Wavenumbers are with the slab held still, so by the reduced mass the stretch of a bond to one of its atoms is too low, by up to about half where that atom is much the lighter. Reactants and products are each at their lowest found, and apart, from runs that aren't among those timed here. Atoms count as bonded within 1.22 times the sum of their covalent radii plus 0.1 Å, and hollows of different stacking aren't told apart.", "search": "The learned potential PET-MAD began 18 scans and 40 guesses with the bonds half made, and refined the lowest, which it also tried at 24 other places. Another learned potential climbed from 32 copies of the lowest tops. DFT tried 1 of the lowest paths, and a lower one may exist. Moves between sites and conformers are taken to be faster than the step. One calculator jumped between all these structures, which is the likely cause of any warning on its trajectory's energy.", "known_errors": ["Against 15 barriers of small molecules on Ru, Rh, Ir and NiAl, derived from measurements (three are those of functionals that match molecular beams, one of them RPBE), the mean absolute error was 0.41 eV (46% of the mean size) in rev-vdW-DF2, 0.50 (55%) in r²SCAN+rVV10, 0.35 (39%) in optB88-vdW and 0.16 (18%) in RPBE. On average rev-vdW-DF2 put the 7 from the gas 0.56 eV (77%) too low, the 5 splittings on the surface 0.29 eV (31%) too low and the 3 recombinations 0.28 eV (22%) too high. In rev-vdW-DF2, 29 differences between them of over 0.2 eV (0.87 on average) were 58% off, and 86% had the right sign. So rev-vdW-DF2 missed our pass mark (0.2 eV and 25%, with differences under 50% off and 85% right in sign). RPBE met it. Trends between faces are barely tested. No measured case had a halogen, a precursor or a large ligand, or was on Mo or a silicide.", "A random 162 steps were searched again on PET-MAD alone, about three times as hard and from another seed. In rev-vdW-DF2 its top was over 0.1 eV lower (about 14% of a typical barrier) in 24, and that much higher in 11. Only 10 of the lower ones were converged saddles that lead to the products, and those were at most 0.5 eV lower.", "As a test of the program alone, VASP made r²SCAN+rVV10 single points on the same structures for 1099 steps of smaller fragments without spin. Its barriers differed from our DFT code's by a mean 0.004 eV (0.6% of their mean size), and by at most 0.03."], "outcome": "The top is a saddle that was converged on DFT's forces, with a negative curvature along its mode. DFT relaxations from its two sides gave the structures before and after it. Those could stop at 0.05 eV/Å, so either may be a shelf and no true minimum.", "top_above_the_reactants_eV": {"rev-vdW-DF2": 2.06, "r²SCAN+rVV10": 2.22, "optB88-vdW": 2.03, "RPBE": 2.03, "range": "0.19 eV, 9% of their mean size (0.19 eV without RPBE)"}, "reaction_energy_eV": {"rev-vdW-DF2": 0.34, "r²SCAN+rVV10": 0.42, "optB88-vdW": 0.25, "RPBE": 0.2, "range": "0.22 eV, 73% of their mean size (0.17 eV without RPBE)", "signs": "agree"}, "rates": {"about": "By transition-state theory, at kT/h over the highest in free energy of the top and the two sides, with no tunnelling, diffusion or count of equivalent paths. Where two fragments meet, a constant is per site, and is to be multiplied by both coverages. The adsorbate's atoms vibrate harmonically on a rigid slab, with imaginary modes and those under 50 cm⁻¹ raised to that, which understates the entropy of what is loosely bound.", "°C": [200, 300, 400], "forward": {"rev-vdW-DF2_zero_point_change_to_the_top_eV": -0.13, "rev-vdW-DF2_prefactor_over_the_top_at_300_°C_per_s": "2.6e+13", "log10_rate_constant_per_s": {"rev-vdW-DF2": [-7.3, -3.6, -1.0], "r²SCAN+rVV10": [-9.0, -5.0, -2.1], "optB88-vdW": [-6.9, -3.3, -0.7], "RPBE": [-6.9, -3.2, -0.7], "range": [2.1, 1.8, 1.4], "range_without_RPBE": [2.1, 1.7, 1.4]}}, "backward": {"rev-vdW-DF2_zero_point_change_to_the_top_eV": -0.02, "rev-vdW-DF2_prefactor_over_the_top_at_300_°C_per_s": "1.9e+12", "log10_rate_constant_per_s": {"rev-vdW-DF2": [-5.9, -2.7, -0.4], "r²SCAN+rVV10": [-6.7, -3.4, -1.0], "optB88-vdW": [-6.5, -3.2, -0.9], "RPBE": [-7.0, -3.6, -1.2], "range": [1.1, 0.9, 0.8], "range_without_RPBE": [0.8, 0.7, 0.6]}}}, "in_rev-vdW-DF2": {"apart": {"CH3N*": "N to 2 Al and 1 Ta", "CH3*": "C to 1 Al", "N*": "N to 2 Al and 1 Ta"}, "along_the_path": {"before": {"eV_against_the_top_on_the_structures_mesh": -2.07, "parting_C1–N5_Å": 1.47, "bonded": "N to 2 Al and 1 Ta"}, "top": {"eV_against_the_top_on_the_structures_mesh": 0.0, "parting_C1–N5_Å": 2.12, "bonded": "C to 1 Al; N to 2 Al and 1 Ta"}, "after": {"eV_against_the_top_on_the_structures_mesh": -1.66, "parting_C1–N5_Å": 3.21, "bonded": "C to 1 Al; N to 2 Al and 1 Ta"}}, "at_the_top": {"bonds_to_the_slab_Å": {"C1–Al(s)": [2.3], "N5–Al(s)": [1.83, 1.87], "N5–Ta(s)": [2.08]}, "own_bonds_Å": {"C1–H2": 1.09, "C1–H3": 1.1, "C1–H4": 1.1}, "bader_charge_e": -1.96, "bader_charges_e": {"C1": -0.26, "H2": 0.05, "H3": 0.03, "H4": 0.02, "N5": -1.8}, "work_function_eV": {"clean": 4.01, "with_it": 3.94}, "d_band_centre_of_the_bonded_atoms_when_clean_eV": 0.47, "largest_move_of_a_slab_atom_Å": 0.26, "wavenumbers_cm-1": "522i 96 141 239 276 385 555 675 701 1026 1337 1397 2927 3056 3113", "structure_Å": "C1 0.00 0.00 2.26; H2 -0.90 -0.36 2.77; H3 0.77 -0.77 2.19; H4 0.35 0.96 2.68; N5 -1.23 -0.11 0.54; Al(s) 0.34 0.81 0.13; Ta(s) -1.14 -1.34 -1.15; Al(s) -2.72 0.85 0.09"}}, "run_times": ["a search for a fragment's poses with the learned potential PET-MAD (89 atoms): 180 s on 16 vCPUs (Intel Xeon).", "a search for a step's saddles with the learned potential PET-MAD (89 atoms): 1,228 s on 16 vCPUs (AMD EPYC).", "rev-vdW-DF2 search for a saddle and its ends in our DFT code, with the learned potential PET-MAD choosing the steps (89 atoms): 625 s on 16 vCPUs (AMD EPYC).", "rev-vdW-DF2 relaxation of a slab in our DFT code (84 atoms): 35 s on 16 vCPUs (AMD EPYC).", "rev-vdW-DF2 single point on a slab in our DFT code, with a search for lower electronic states, 3 runs (84 to 89 atoms): 18 to 360 s each on 16 vCPUs (AMD EPYC, Intel Xeon).", "r²SCAN+rVV10 single point on a slab in our DFT code, with a search for lower electronic states, 2 runs (84 to 89 atoms): 126 to 188 s each on 16 vCPUs (AMD EPYC).", "optB88-vdW single point on a slab in our DFT code, with a search for lower electronic states, 2 runs (84 to 89 atoms): 29 to 191 s each on 16 vCPUs (AMD EPYC, Intel Xeon).", "RPBE single point on a slab in our DFT code, with a search for lower electronic states, 2 runs (84 to 89 atoms): 28 to 69 s each on 16 vCPUs (AMD EPYC, Intel Xeon).", "searches for saddles and their ends with a learned potential, and not DFT (89 atoms): 30 s on one shared H100.", "rev-vdW-DF2 force constants of an adsorbate by finite differences in our DFT code (89 atoms): 540 s on 16 vCPUs (AMD EPYC)."]}